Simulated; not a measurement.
{"series": "OH_S in monolayer MoS₂", "what_changes": "the biaxial strain", "about": "These values are gathered from the members' own records, and the series may have further members that aren't given here. A pair of members is compared in the methods that have both. The methods disagree on it if two put it in opposite orders, each by more than any stated margin, and it's otherwise too close to tell if one is within that margin. Signs are counted likewise. A percentage is null where the mean size is within the margin. Agreement between methods doesn't show that they're right.", "quantities": [{"quantity": "the neutral defect's formation energy, with every element from its own phase, in eV", "methods_and_checks": ["Plane-wave DFT, of single defects or pairs in free-standing monolayers, in cells of 72 to 252 sites at Γ, with no spin–orbit coupling. Each charge's lowest shape and spin was searched for, and charged cells are corrected to a lone defect. HSE06, r²SCAN+rVV10 and rev-vdW-DF2 are relaxed on their own lattices. The screened hybrid, whose exact exchange follows the sheet's screening, is a single point on HSE06's structure. X_Y is X on a site of Y, v a vacancy, ad an adatom and i an interstitial. The levels missed their lab check, by about 15% of the gap against 12 that were measured on substrates, and ordered those no better than chance. HSE06's type of doping was right in 24 of 26 cases. No formation energy was checked against a measurement."], "members": [{"member": "-2%", "note": "At the charge 0, r²SCAN+rVV10 has another shape or spin than HSE06, and rev-vdW-DF2 starts from that.", "HSE06": -0.21, "r²SCAN+rVV10": -0.55, "rev-vdW-DF2": -0.51}, {"member": "0%", "note": "At the charge 0, r²SCAN+rVV10 has another shape or spin than HSE06, and rev-vdW-DF2 starts from that.", "HSE06": -0.16, "r²SCAN+rVV10": -0.43, "rev-vdW-DF2": -0.32}, {"member": "+2%", "note": "The defect overlaps its images, so this value depends on the cell's size. In r²SCAN+rVV10 it moves by +0.15 eV from Γ to the zone's boundary. In r²SCAN+rVV10 and rev-vdW-DF2 a carrier spreads over the cell, unlike in HSE06.", "HSE06": -0.18, "r²SCAN+rVV10": -0.5, "rev-vdW-DF2": -0.36}, {"member": "+4%", "note": "A carrier spreads over the cell, so this value depends on the cell's size. In r²SCAN+rVV10 it moves by +0.19 eV from Γ to the zone's boundary.", "HSE06": -0.28, "r²SCAN+rVV10": -0.58, "rev-vdW-DF2": -0.45}], "agreement": {"margin": 0.1, "all methods": {"on_each_member's_sign": {"agree": 4, "disagree": 0}, "on_each_pair's_order": {"agree": 1, "disagree": 0, "too_close_to_tell": 5}}, "r²SCAN+rVV10 against HSE06": {"on_each_member's_sign": {"agree": 4, "disagree": 0}, "on_each_pair's_order": {"agree": 1, "disagree": 0, "too_close_to_tell": 5}, "mean_difference": -0.307, "mean_absolute_difference_as_percent_of_the_mean_size": 148.2, "mean_absolute_difference_in_changes_between_members_as_percent_of_their_mean_size": null}, "rev-vdW-DF2 against HSE06": {"on_each_member's_sign": {"agree": 4, "disagree": 0}, "on_each_pair's_order": {"agree": 1, "disagree": 0, "too_close_to_tell": 5}, "mean_difference": -0.203, "mean_absolute_difference_as_percent_of_the_mean_size": 97.6, "mean_absolute_difference_in_changes_between_members_as_percent_of_their_mean_size": null}}}, {"quantity": "the (+1/0) level, in eV above the middle of each method's own gap", "methods_and_checks": ["Plane-wave DFT, of single defects or pairs in free-standing monolayers, in cells of 72 to 252 sites at Γ, with no spin–orbit coupling. Each charge's lowest shape and spin was searched for, and charged cells are corrected to a lone defect. HSE06, r²SCAN+rVV10 and rev-vdW-DF2 are relaxed on their own lattices. The screened hybrid, whose exact exchange follows the sheet's screening, is a single point on HSE06's structure. X_Y is X on a site of Y, v a vacancy, ad an adatom and i an interstitial. The levels missed their lab check, by about 15% of the gap against 12 that were measured on substrates, and ordered those no better than chance. HSE06's type of doping was right in 24 of 26 cases. No formation energy was checked against a measurement."], "members": [{"member": "-2%", "note": "HSE06's gap is 2.50 eV. At the charge 0, r²SCAN+rVV10 has another shape or spin than HSE06, and rev-vdW-DF2 starts from that.", "HSE06": 0.36, "screened hybrid": 0.38, "r²SCAN+rVV10": 0.32, "rev-vdW-DF2": 0.24}, {"member": "0%", "note": "HSE06's gap is 2.22 eV. At the charge 0, r²SCAN+rVV10 has another shape or spin than HSE06, and rev-vdW-DF2 starts from that.", "HSE06": 0.41, "screened hybrid": 0.44, "r²SCAN+rVV10": 0.39, "rev-vdW-DF2": 0.36}, {"member": "+2%", "note": "HSE06's gap is 1.75 eV. The defect overlaps its images, so this value depends on the cell's size. In r²SCAN+rVV10 it moves by +0.15 eV from Γ to the zone's boundary. In r²SCAN+rVV10, rev-vdW-DF2 and r²SCAN+rVV10 with spin–orbit coupling a carrier spreads over the cell, unlike in HSE06.", "HSE06": 0.31, "screened hybrid": 0.33, "r²SCAN+rVV10": 0.19, "rev-vdW-DF2": 0.23}, {"member": "+4%", "note": "HSE06's gap is 1.29 eV. A carrier spreads over the cell, so this is a shallow, band-like level whose depth is mostly set by the cell's size, above all in the screened hybrid. In r²SCAN+rVV10 it moves by +0.19 eV from Γ to the zone's boundary.", "HSE06": 0.12, "screened hybrid": 0.14, "r²SCAN+rVV10": 0.01, "rev-vdW-DF2": 0.05}], "agreement": {"margin": 0.1, "all methods": {"on_each_member's_sign": {"agree": 3, "disagree": 0, "too_close_to_tell": 1}, "on_each_pair's_order": {"agree": 3, "disagree": 0, "too_close_to_tell": 3}}, "screened hybrid against HSE06": {"on_each_member's_sign": {"agree": 4, "disagree": 0}, "on_each_pair's_order": {"agree": 3, "disagree": 0, "too_close_to_tell": 3}, "mean_difference": 0.0225, "mean_absolute_difference_as_percent_of_the_mean_size": 7.5, "mean_absolute_difference_in_changes_between_members_as_percent_of_their_mean_size": 3.3}, "r²SCAN+rVV10 against HSE06": {"on_each_member's_sign": {"agree": 3, "disagree": 0, "too_close_to_tell": 1}, "on_each_pair's_order": {"agree": 3, "disagree": 0, "too_close_to_tell": 3}, "mean_difference": -0.0725, "mean_absolute_difference_as_percent_of_the_mean_size": 24.2, "mean_absolute_difference_in_changes_between_members_as_percent_of_their_mean_size": 40.2}, "rev-vdW-DF2 against HSE06": {"on_each_member's_sign": {"agree": 3, "disagree": 0, "too_close_to_tell": 1}, "on_each_pair's_order": {"agree": 3, "disagree": 0, "too_close_to_tell": 3}, "mean_difference": -0.08, "mean_absolute_difference_as_percent_of_the_mean_size": 26.7, "mean_absolute_difference_in_changes_between_members_as_percent_of_their_mean_size": 23.9}}}, {"quantity": "the (0/-1) level, in eV above the middle of each method's own gap", "methods_and_checks": ["Plane-wave DFT, of single defects or pairs in free-standing monolayers, in cells of 72 to 252 sites at Γ, with no spin–orbit coupling. Each charge's lowest shape and spin was searched for, and charged cells are corrected to a lone defect. HSE06, r²SCAN+rVV10 and rev-vdW-DF2 are relaxed on their own lattices. The screened hybrid, whose exact exchange follows the sheet's screening, is a single point on HSE06's structure. X_Y is X on a site of Y, v a vacancy, ad an adatom and i an interstitial. The levels missed their lab check, by about 15% of the gap against 12 that were measured on substrates, and ordered those no better than chance. HSE06's type of doping was right in 24 of 26 cases. No formation energy was checked against a measurement."], "members": [{"member": "-2%", "note": "HSE06's gap is 2.50 eV. At the charge 0, r²SCAN+rVV10 has another shape or spin than HSE06, and rev-vdW-DF2 starts from that. At the charge -1, r²SCAN+rVV10 has another shape or spin than HSE06, and rev-vdW-DF2 starts from that.", "HSE06": 1.2, "screened hybrid": 1.19, "r²SCAN+rVV10": 1.09, "rev-vdW-DF2": 1.0}, {"member": "0%", "note": "HSE06's gap is 2.22 eV. At the charge 0, r²SCAN+rVV10 has another shape or spin than HSE06, and rev-vdW-DF2 starts from that. At the charge -1, r²SCAN+rVV10 has another shape or spin than HSE06, and rev-vdW-DF2 starts from that. At the charge -1 the carrier is lower when spread over the cell in r²SCAN+rVV10, where a higher state that holds it is counted.", "HSE06": 1.28, "screened hybrid": 1.3, "r²SCAN+rVV10": 1.29, "rev-vdW-DF2": 1.1}, {"member": "+2%", "note": "No such level was found in or near the gap."}, {"member": "+4%", "note": "No such level was found in or near the gap."}], "agreement": {"margin": 0.1, "all methods": {"on_each_member's_sign": {"agree": 2, "disagree": 0}, "on_each_pair's_order": {"agree": 0, "disagree": 0, "too_close_to_tell": 1}}, "screened hybrid against HSE06": {"on_each_member's_sign": {"agree": 2, "disagree": 0}, "on_each_pair's_order": {"agree": 0, "disagree": 0, "too_close_to_tell": 1}, "mean_difference": 0.005, "mean_absolute_difference_as_percent_of_the_mean_size": 1.2, "mean_absolute_difference_in_changes_between_members_as_percent_of_their_mean_size": null}, "r²SCAN+rVV10 against HSE06": {"on_each_member's_sign": {"agree": 2, "disagree": 0}, "on_each_pair's_order": {"agree": 0, "disagree": 0, "too_close_to_tell": 1}, "mean_difference": -0.05, "mean_absolute_difference_as_percent_of_the_mean_size": 4.8, "mean_absolute_difference_in_changes_between_members_as_percent_of_their_mean_size": null}, "rev-vdW-DF2 against HSE06": {"on_each_member's_sign": {"agree": 2, "disagree": 0}, "on_each_pair's_order": {"agree": 0, "disagree": 0, "too_close_to_tell": 1}, "mean_difference": -0.19, "mean_absolute_difference_as_percent_of_the_mean_size": 15.3, "mean_absolute_difference_in_changes_between_members_as_percent_of_their_mean_size": null}}}]}